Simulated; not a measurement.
{"formula": "SrAs", "space_group": "P-6m2", "property": "Pockels effect", "method": {"name": "r²SCAN perturbation theory for χ⁽²⁾, the Raman tensors and the Born charges, and r²SCAN+rVV10 finite displacements for the vibrations at Γ, in a clamped cell at 0 K and at low optical frequency", "program": "The DFT code, with our own scripts for combining those by Veithen, Gonze and Ghosez's formula", "known_error": "The error of these figures isn't known, since our tests against measurement counted no such run."}, "caution": "Some of these results are doubtful; see the notes after them.", "values": {"largest_r_pm_per_V": null, "largest_n3r_pm_per_V": null, "largest_n3r_over_the_permittivity_along_the_field_pm_per_V": null}, "structure": {"cell": {"a": 4.836, "c": 6.056}, "sites": [["Sr", "1a", 0, 0, 0], ["Sr", "1d", "1/3", "2/3", 0.5], ["As", "2i", "2/3", "1/3", 0.2167]], "relaxed_in": "r²SCAN+rVV10", "starting_structure": "a calculated one from the Alexandria database"}, "ground_state": {"method": "r²SCAN+rVV10", "program": "dft", "energy_above_hull_meV_per_atom": 31, "magnetic_order": "none"}, "notes_on_the_results": {"notes": ["This run failed a check, so its figures are only in these notes, as calculated, and aren't given as values. In r²SCAN+rVV10 the gap is only 0.19 eV, under our limit of 0.3 eV, below which a response of third order may be far off.", "The electrons' response keeps r²SCAN's own gap, which is about 0.2 eV on its k-mesh, though a mesh can miss the band edges. The cell is clamped, as above its acoustic resonances, so the part that a piezoelectric strain adds is left out.", "r in pm/V, with its electrons' and its ions' parts in brackets, and x along a and z along c: r₂₂ = +1.24 (+1.22, +0.03), and symmetry gives the rest.", "The largest coefficient for any polarisation of the light and direction of the field is 1.24 pm/V, for light polarised along a and a field at θ = 90° from z and φ = 90° from x. The clamped permittivity along that field is 9.38.", "Of that coefficient, taken as positive, the electrons give +1.22 pm/V and the ions +0.03. The ions' largest parts come from the vibrations at 178 cm⁻¹ (+0.07 pm/V, with its kinetic energy 56% on Sr and 44% on As) and 116 cm⁻¹ (−0.05 pm/V, with 90% on Sr and 10% on As).", "The electrons' refractive index n at low frequency is 2.445 for light polarised across c and 3.541 along it. A field E changes the refractive index n by −n³rE/2.", "The product n³r reaches 18.2 pm/V, for about the same light and field as r.", "The ratio of n³r to the clamped permittivity along the field reaches 1.94 pm/V, for about the same light and field as r.", "The remaining notes are on the crystal's structure and ground state.", "The crystal lies 31 meV per atom above another structure of this formula, one from the Materials Project in space group P-62m.", "In r²SCAN+rVV10, a gap as narrow as this crystal's is often half the real one, or less."]}, "run_times": {"this_property": ["r²SCAN DFPT Raman tensors and χ⁽²⁾ with their ground state (4 atoms, 100 k-points, 3,328-point k-mesh for the density and further k-points of its own for the field's response): 4.1 min on 16 vCPUs (AMD EPYC).", "r²SCAN+rVV10 finite-difference Γ-point phonons with their ground state (4 atoms, 245 k-points): 17 s on 16 vCPUs (Intel Xeon).", "r²SCAN DFPT permittivity and Born charges with their ground state (4 atoms, 245 k-points, 2,156-point k-mesh for the density and further k-points of its own for the field's response): 4.0 min on 4 vCPUs (Intel Xeon).", "Together these used 86 vCPU-minutes."]}}